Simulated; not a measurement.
{"formula": "AlF3", "space_group": "R-3c", "property": "a dopant's or impurity's charge states, levels and formation energy", "of": {"defect": "Sb on Al's site"}, "series": ["Guests on Al's site in AlF3 (R-3c)", "Sb on Al's site in different crystals"], "results": {"r²SCAN": {"method": {"name": "r²SCAN supercell at one k-point, searched from several starting structures in PBEsol, corrected for its size, and set against HSE06's band edges, with the energies of the states that are stable or nearly so from a larger supercell of 152 atoms", "program": "VASP 6.6.1 for the supercells and the alignment of the band edges, and our DFT code for the host's permittivities, gap in HSE06 and competing phases, with our own scripts for the search, the relaxations and the size correction", "known_error": "As it's run here, against 16 measured levels of s and p elements on a site (12 in Si or Ge), this method was 0.09 eV off on average, or 7% of the gap (34% at worst), where guessing mid-gap is 31% off. That passed our mark. It gave no value for 2 more. The tests of the method as it's run here weren't blind: the calculation, and our rules for which values count, were refined after results on those cases had been seen, though nothing was fitted to them. Formation energies were checked only for 8 interstitial 3d metals in Si, and were 0.43 eV (16%) from measured ones on average, and mostly too low.", "formation_energies": "They are VASP's, all raised by 0.04 eV, which is our DFT code's difference from it on single points at a charge of 0, each with its own elements. That is because VASP's PAW files here are lighter. At a charge of +2 the shifted energy still lies about 0.15 eV above our DFT code's."}, "values": {"host_band_gap_in_HSE06_eV": 10.52, "stable_charges": [2, 1, 0, -2], "further_charges_may_be_stable": true, "transition_levels": [{"charges": "+2/+1", "above_valence_band_eV": 3.83, "below_conduction_band_eV": 6.68}, {"charges": "+1/0", "above_valence_band_eV": 4.18, "below_conduction_band_eV": 6.34}, {"charges": "0/-2", "above_valence_band_eV": 9.18, "below_conduction_band_eV": 1.34}], "formation_energy_with_fermi_level_at_valence_band_top_eV": {"+2": -5.8, "+1": -1.96, "0": 2.21, "-1": 11.41, "-2": 20.57, "-3": 31.09, "-4": 41.92}, "formation_energy_with_fermi_level_in_mid_gap_eV": 2.21, "growth_for_these_energies": {"favours_the_defect": "most", "chemical_potentials_from_elements_at_0_K_eV": {"Sb": 0.0, "Al": -5.56}, "in_equilibrium_with": ["solid SbF₃ from the Materials Project"]}, "unpaired_electrons": {"+2": 0, "+1": 1, "0": 0, "-2": 0}, "capture_of_a_carrier": {"charge_before": 1, "captures": "electron", "zero_phonon_line_eV": 6.34, "relaxation_energy_eV": 1.89, "mean_phonon_energy_meV": 81, "huang_rhys_factor": 23.4, "classical_barrier_to_nonradiative_capture_eV": 2.61, "emission_peak_if_radiative_eV": 4.44, "emission_width_at_300_K_eV": 0.96}}, "bader_charges": {"method": "Bader's partition of r²SCAN's density in our DFT code, on VASP's structures and spins, in units of e. They are usually much smaller than formal charges.", "by_the_cell's_charge": {"+2": {"guest": 3.49, "atom_that_it_replaces": 2.66, "nearest_neighbours": [{"element": "F", "count": 6, "mean_charge": -0.74, "in_the_perfect_crystal": -0.89}]}, "+1": {"guest": 2.9, "atom_that_it_replaces": 2.66, "nearest_neighbours": [{"element": "F", "count": 6, "mean_charge": -0.78, "in_the_perfect_crystal": -0.89}]}, "0": {"guest": 2.38, "atom_that_it_replaces": 2.66, "nearest_neighbours": [{"element": "F", "count": 6, "mean_charge": -0.83, "in_the_perfect_crystal": -0.89}]}, "−2": {"guest": 0.99, "atom_that_it_replaces": 2.66, "nearest_neighbours": [{"element": "F", "count": 4, "mean_charge": -0.84, "in_the_perfect_crystal": -0.89}]}}}, "second_code": {"method": "Our DFT code repeated the stable states in r²SCAN as single points on VASP's structures and spins, with its own PAW files and its own energies of the elements. It then searched each for a lower electronic state, with the spin free and the atoms held. The structures, the band edges, any change in a larger supercell and any hydrogen-like estimate are taken from the first calculation, so those aren't checked.", "levels_above_valence_band": {"(+2/+1)": {"VASP_eV": 3.83, "dft_eV": 3.98, "difference_as_percent_of_the_gap": 1.4}, "(+1/0)": {"VASP_eV": 4.18, "dft_eV": 4.18, "difference_as_percent_of_the_gap": 0.1}, "(0/−2)": {"VASP_eV": 9.18, "dft_eV": 9.11, "difference_as_percent_of_the_gap": -0.6}}, "formation_energy_from_the_elements_in_mid_gap": {"VASP_eV": 7.74, "dft_eV": 7.78, "difference_as_percent": 0.5}, "search_by_charge": {"+2": "It found no state more than 0.05 eV lower.", "+1": "It found no state more than 0.05 eV lower.", "0": "It found no state more than 0.05 eV lower.", "−2": "It found no state more than 0.05 eV lower."}}, "g0w0": {"method": "Our DFT code ran G₀W₀ from r²SCAN, without spin–orbit coupling, on the host's own cell, with a k-mesh of 3×3×3, and on the defect's closed shells, with the supercell's 64 sites and one k-point. A closed shell's quasiparticle gives the level with the atoms held, and our own code corrects that for the cell's size, taking its charge as a point. VASP's energy of the relaxation that follows is added where an electron leaves, and subtracted where one arrives. A level that takes several electrons at once is the mean of its steps. These levels weren't converged in the cell's size or checked against measurements, and a d or f level can depend strongly on the functional from which G₀W₀ starts.", "host's_gap_eV": 13.68, "levels": {"(+2/+1)": {"r²SCAN's_level_as_percent_of_HSE06's_gap": 36, "G₀W₀'s_level_above_its_valence_band_eV": 5.69, "as_percent_of_its_gap": 42, "steps": [{"from_charge": 2, "to_charge": 1, "G₀W₀'s_level_with_the_atoms_held_eV": 8.02, "r²SCAN's_relaxation_energy_eV": 2.24, "change_in_a_larger_supercell_eV": -0.09}]}, "(+1/0)": {"r²SCAN's_level_as_percent_of_HSE06's_gap": 40, "G₀W₀'s_level_above_its_valence_band_eV": 5.76, "as_percent_of_its_gap": 42, "steps": [{"from_charge": 0, "to_charge": 1, "G₀W₀'s_level_with_the_atoms_held_eV": 4.04, "r²SCAN's_relaxation_energy_eV": 1.84, "change_in_a_larger_supercell_eV": -0.12}]}, "(0/−2)": {"r²SCAN's_level_as_percent_of_HSE06's_gap": 87, "G₀W₀'s_level_above_its_valence_band_eV": 11.11, "as_percent_of_its_gap": 81, "steps": [{"from_charge": 0, "to_charge": -1, "G₀W₀'s_level_with_the_atoms_held_eV": 13.31, "r²SCAN's_relaxation_energy_eV": 1.73, "change_in_a_larger_supercell_eV": -0.32}, {"from_charge": -2, "to_charge": -1, "G₀W₀'s_level_with_the_atoms_held_eV": 9.45, "r²SCAN's_relaxation_energy_eV": 1.63, "change_in_a_larger_supercell_eV": -0.11}]}}}}, "HSE06": {"method": {"name": "HSE06 supercell at one k-point, with the atoms relaxed from where r²SCAN left them after a search in PBEsol, and also from where the other hybrid did, and corrected for its size, with r²SCAN's changes of energy in a larger supercell of 152 atoms", "program": "Our DFT code, after the semilocal runs in VASP 6.6.1, with our own scripts for the search, the relaxations and the size correction", "known_error": "As it's run here, against 18 measured levels of s and p elements on a site (13 in Si or Ge), this method was 0.08 eV off on average, or 9% of the gap (36% at worst), and mostly too high, where guessing mid-gap is 32% off. That passed our mark. The tests of the method as it's run here weren't blind: the calculation, and our rules for which values count, were refined after results on those cases had been seen, though nothing was fitted to them."}, "values": {"host_band_gap_eV": 10.54, "stable_charges": [2, 1, 0, -2, -3], "further_charges_may_be_stable": true, "transition_levels": [{"charges": "+2/+1", "above_valence_band_eV": 3.97, "below_conduction_band_eV": 6.57}, {"charges": "+1/0", "above_valence_band_eV": 4.07, "below_conduction_band_eV": 6.48}, {"charges": "0/-2", "above_valence_band_eV": 9.08, "below_conduction_band_eV": 1.47}, {"charges": "-2/-3", "above_valence_band_eV": 10.46, "below_conduction_band_eV": 0.09}], "capture_of_a_carrier": {"charge_before": 1, "captures": "electron", "zero_phonon_line_eV": 6.48, "relaxation_energy_eV": 2.17, "mean_phonon_energy_meV": 83, "huang_rhys_factor": 26.3, "classical_barrier_to_nonradiative_capture_eV": 2.13, "emission_peak_if_radiative_eV": 4.3, "emission_width_at_300_K_eV": 1.04}}}, "DD-RSH-CAM": {"method": {"name": "DD-RSH-CAM supercell at one k-point, with the atoms relaxed from where r²SCAN left them after a search in PBEsol, and also from where the other hybrid did, and corrected for its size, with r²SCAN's changes of energy in a larger supercell of 152 atoms", "program": "Our DFT code, after the semilocal runs in VASP 6.6.1, with our own scripts for the search, the relaxations and the size correction", "known_error": "As it's run here, against 16 measured levels of s and p elements on a site (13 in Si or Ge), this method was 0.10 eV off on average, or 10% of the gap (42% at worst), and mostly too high, where guessing mid-gap is 31% off. That passed our mark. It gave no value for 2 more. The tests of the method as it's run here weren't blind: the calculation, and our rules for which values count, were refined after results on those cases had been seen, though nothing was fitted to them."}, "values": {"host_band_gap_eV": 15.53, "stable_charges": [2, 0, -2, -3, -4], "further_charges_may_be_stable": true, "transition_levels": [{"charges": "+2/0", "above_valence_band_eV": 7.62, "below_conduction_band_eV": 7.9}, {"charges": "0/-2", "above_valence_band_eV": 12.35, "below_conduction_band_eV": 3.18}, {"charges": "-2/-3", "above_valence_band_eV": 13.8, "below_conduction_band_eV": 1.73}, {"charges": "-3/-4", "above_valence_band_eV": 14.35, "below_conduction_band_eV": 1.18}]}}}, "agreement": "The functionals r²SCAN, HSE06 and DD-RSH-CAM agree that this defect can turn positive (a donor level) or negative (an acceptor level), but not on its charges: in r²SCAN it is stable at a charge of +2, +1, 0 and −2; in HSE06 at +2, +1, 0, −2 and −3; in DD-RSH-CAM at +2, 0, −2, −3 and −4. A level counts here however deep it is, and needn't dope the crystal. Further charges may be stable in each. Of the levels that can be compared, (−2/−3) differs most: HSE06 and DD-RSH-CAM put it 99% and 89% of the way up their gaps, and differ by 10% of the gap. These results aren't independent: the hybrids start from r²SCAN's structures and spins, or from each other's, and try no other charge, and r²SCAN takes HSE06's band edges.", "formation_energy_from_the_elements_in_mid_gap": {"about": "The guest comes from its element at 0 K, and any atom that it replaces returns to its own, so no compound limits their chemical potentials. The Fermi level is in the middle of HSE06's gap, and each method has its own lowest charge there. The elements have r²SCAN's structures and magnetic orders in each method, but for weak moments and moves worth under 0.05 eV, and any change that r²SCAN found in a larger supercell is added in each. Unless it's noted otherwise, the r²SCAN and rev-vdW-DF2 values are VASP's, shifted by our DFT code's difference from it on single points in r²SCAN. The HSE06 value comes from the same code and supercells as its levels, with no dispersion forces. The rev-vdW-DF2 value comes from single points in VASP on r²SCAN's structures and spins, at each charge within 0.5 eV of the lowest in r²SCAN. HSE06's and rev-vdW-DF2's formation energies haven't been checked against measurements.", "r²SCAN": {"program": "VASP, shifted towards our DFT code", "charge": 0, "energy_eV": 7.78}, "HSE06": {"program": "our DFT code", "charge": 0, "energy_eV": 7.82, "by_charge_with_fermi_level_at_valence_band_top_eV": {"+2": -0.23, "+1": 3.75, "0": 7.82, "−2": 25.97, "−3": 36.43}}, "rev-vdW-DF2": {"program": "VASP, shifted towards our DFT code", "charge": 0, "energy_eV": 6.98}, "agreement": {"on_the_sign": "they agree", "spread_eV": 0.84, "spread_as_percent_of_the_mean_size": 11}}, "explaining_quantities": {"about": "These are for the first supercell, and the charges that came out stable, except those whose energy is only an estimate. Each functional relaxes from the last one's structure, and stops once it's predicted to gain under 8 meV more (16 in r²SCAN, after its first step), so distances may be a few hundredths of an Å off its own minimum, or still the last one's. One k-point can split bonds that should be equal, by as much as 6% for a soft centre in a narrow gap, and so a splitting of that size doesn't show a real distortion. A guest's move off its site may be false too. Orbitals are Kohn–Sham ones at the supercell's one k-point, which misses the band edges, and count from that functional's own valence-band top with no correction for the cell's charge, so they aren't transition levels. The nearest atoms needn't all be bonded.", "host_band_edges_on_r²SCAN's_structure_with_the_mean_potentials_aligned": {"r²SCAN": {"valence_band_top_eV": 0.0, "conduction_band_bottom_eV": 9.08}, "HSE06": {"valence_band_top_eV": -1.18, "conduction_band_bottom_eV": 9.34}}, "host_static_permittivity_in_r²SCAN_principal_values": [4.7, 4.7, 5.0], "r²SCAN": {"moments_and_shares": "within VASP's atomic spheres", "nearest_atoms_of_the_replaced_atom_Å": {"F": [1.8, 1.8, 1.8, 1.8, 1.8, 1.8]}, "by_charge": {"+2": {"nearest_atoms_Å": {"F": [1.89, 1.89, 1.89, 1.89, 1.89, 1.89]}, "guest_off_its_site_Å": 0.0, "largest_move_of_a_host_atom_Å": 0.21, "the_cell's_moment_μB": 0, "highest_filled_orbital": {"eV": 0.1, "percent_on_the_guest": 0}, "lowest_empty_orbital": {"eV": 4.64, "percent_on_the_guest": 43}}, "+1": {"no_atom_moved_in_this_functional": true, "nearest_atoms_Å": {"F": [2.01, 2.01, 2.01, 2.01, 2.01, 2.01]}, "guest_off_its_site_Å": 0.01, "largest_move_of_a_host_atom_Å": 0.3, "the_cell's_moment_μB": 1, "moment_on_the_guest_μB": 0.37, "highest_filled_orbital": {"eV": 3.13, "percent_on_the_guest": 40}, "lowest_empty_orbital": {"eV": 3.95, "percent_on_the_guest": 41}}, "0": {"nearest_atoms_Å": {"F": [2.11, 2.12, 2.12, 2.15, 2.16, 2.16]}, "guest_off_its_site_Å": 0.14, "largest_move_of_a_host_atom_Å": 0.53, "the_cell's_moment_μB": 0, "highest_filled_orbital": {"eV": 3.03, "percent_on_the_guest": 37}, "lowest_empty_orbital": {"eV": 8.74, "percent_on_the_guest": 59}}, "-2": {"nearest_atoms_Å": {"F": [2.03, 2.2, 2.27, 2.27, 2.58], "Al": [2.66]}, "guest_off_its_site_Å": 0.89, "largest_move_of_a_host_atom_Å": 1.8, "the_cell's_moment_μB": 0, "highest_filled_orbital": {"eV": 6.58, "percent_on_the_guest": 53}, "lowest_empty_orbital": {"eV": 8.91, "percent_on_the_guest": 60}}}}, "HSE06": {"moments_and_shares": "Hirshfeld's and Voronoi's, in our DFT code", "nearest_atoms_of_the_replaced_atom_Å": {"F": [1.8, 1.8, 1.8, 1.8, 1.8, 1.8]}, "by_charge": {"+2": {"nearest_atoms_Å": {"F": [1.87, 1.88, 1.87, 1.88, 1.88, 1.88]}, "guest_off_its_site_Å": 0.0, "largest_move_of_a_host_atom_Å": 0.2, "the_cell's_moment_μB": 0, "highest_filled_orbital": {"eV": 0.11, "percent_on_the_guest": 0}, "lowest_empty_orbital": {"eV": 6.62, "percent_on_the_guest": 34}}, "+1": {"nearest_atoms_Å": {"F": [1.99, 1.99, 1.99, 2.0, 2.0, 2.0]}, "guest_off_its_site_Å": 0.0, "largest_move_of_a_host_atom_Å": 0.28, "the_cell's_moment_μB": 1, "moment_on_the_guest_μB": 0.38, "highest_filled_orbital": {"eV": 3.96, "percent_on_the_guest": 35}, "lowest_empty_orbital": {"eV": 5.78, "percent_on_the_guest": 36}}, "0": {"nearest_atoms_Å": {"F": [2.11, 2.11, 2.11, 2.15, 2.15, 2.15]}, "guest_off_its_site_Å": 0.13, "largest_move_of_a_host_atom_Å": 0.52, "the_cell's_moment_μB": 0, "highest_filled_orbital": {"eV": 3.6, "percent_on_the_guest": 35}, "lowest_empty_orbital": {"eV": 10.32, "percent_on_the_guest": 39}}, "-2": {"nearest_atoms_Å": {"F": [2.02, 2.2, 2.28, 2.31, 2.6], "Al": [2.65]}, "guest_off_its_site_Å": 0.91, "largest_move_of_a_host_atom_Å": 1.82, "the_cell's_moment_μB": 0, "highest_filled_orbital": {"eV": 7.15, "percent_on_the_guest": 44}, "lowest_empty_orbital": {"eV": 10.32, "percent_on_the_guest": 45}}, "-3": {"nearest_atoms_Å": {"F": [2.04, 2.38, 2.49, 2.75], "Al": [2.57, 2.83]}, "guest_off_its_site_Å": 1.23, "largest_move_of_a_host_atom_Å": 2.0, "the_cell's_moment_μB": 1, "moment_on_the_guest_μB": 0.64, "highest_filled_orbital": {"eV": 7.66, "percent_on_the_guest": 54}, "lowest_empty_orbital": {"eV": 9.88, "percent_on_the_guest": 48}}}}, "DD-RSH-CAM": {"moments_and_shares": "Hirshfeld's and Voronoi's, in our DFT code", "nearest_atoms_of_the_replaced_atom_Å": {"F": [1.77, 1.77, 1.77, 1.77, 1.77, 1.77]}, "by_charge": {"+2": {"nearest_atoms_Å": {"F": [1.83, 1.84, 1.84, 1.84, 1.84, 1.85]}, "guest_off_its_site_Å": 0.01, "largest_move_of_a_host_atom_Å": 0.21, "the_cell's_moment_μB": 0, "highest_filled_orbital": {"eV": 0.05, "percent_on_the_guest": 0}, "lowest_empty_orbital": {"eV": 12.2, "percent_on_the_guest": 34}}, "0": {"nearest_atoms_Å": {"F": [2.06, 2.06, 2.07, 2.14, 2.14, 2.15]}, "guest_off_its_site_Å": 0.11, "largest_move_of_a_host_atom_Å": 0.58, "the_cell's_moment_μB": 0, "highest_filled_orbital": {"eV": 5.25, "percent_on_the_guest": 42}, "lowest_empty_orbital": {"eV": 15.46, "percent_on_the_guest": 34}}, "-2": {"nearest_atoms_Å": {"F": [1.99, 2.11, 2.29, 2.35, 2.63], "Al": [2.65]}, "guest_off_its_site_Å": 0.97, "largest_move_of_a_host_atom_Å": 1.99, "the_cell's_moment_μB": 0, "highest_filled_orbital": {"eV": 9.06, "percent_on_the_guest": 48}, "lowest_empty_orbital": {"eV": 15.32, "percent_on_the_guest": 44}}, "-3": {"nearest_atoms_Å": {"F": [2.01, 2.37, 2.5, 2.83], "Al": [2.57, 2.8]}, "guest_off_its_site_Å": 1.28, "largest_move_of_a_host_atom_Å": 2.14, "the_cell's_moment_μB": 1, "moment_on_the_guest_μB": 0.68, "highest_filled_orbital": {"eV": 9.33, "percent_on_the_guest": 57}, "lowest_empty_orbital": {"eV": 14.65, "percent_on_the_guest": 50}}, "-4": {"nearest_atoms_Å": {"F": [2.0, 2.64, 2.72], "Al": [2.62, 2.7, 2.79]}, "guest_off_its_site_Å": 1.3, "largest_move_of_a_host_atom_Å": 2.32, "the_cell's_moment_μB": 0, "highest_filled_orbital": {"eV": 8.29, "percent_on_the_guest": 46}, "lowest_empty_orbital": {"eV": 15.7, "percent_on_the_guest": 34}}}}}, "structure": {"host": {"relaxed_in": "r²SCAN", "relaxed_by": "our DFT code", "cell": {"a": 4.884, "c": 12.484}, "sites": [["Al", "6b", 0, 0, 0], ["F", "18e", 0.4135, 0, 0.25]], "starting_structure": "a measured one from the Crystallography Open Database"}, "defect_in_r²SCAN": {"supercell_vectors_Å": [[-4.884, -8.459, 0.0], [-9.768, 0.0, 0.0], [-4.884, -2.82, -8.323]], "the_16_nearest_atoms_from_the_guest_by_charge_Å": {"+2": [["F", -1.54, -0.17, 1.08], ["F", 0.91, -1.25, 1.08], ["F", -0.62, -1.41, -1.09], ["F", 0.62, 1.41, 1.09], ["F", -0.91, 1.25, -1.08], ["F", 1.54, 0.17, -1.08], ["F", 1.37, -3.11, -0.99], ["F", -1.37, 3.11, 0.98], ["F", -2.01, -2.74, 0.98], ["F", -3.38, 0.37, -0.99], ["F", 2.01, 2.74, -0.98], ["F", 3.38, -0.37, 0.99], ["Al", -2.53, -1.49, 2.16], ["Al", 0.03, -2.94, -2.17], ["Al", -2.55, 1.45, -2.17], ["Al", 2.56, -1.45, 2.16]], "+1": [["F", 0.98, -1.33, 1.15], ["F", 0.67, 1.51, 1.15], ["F", 1.65, 0.18, -1.13], ["F", -0.68, -1.52, -1.14], ["F", -1.64, -0.17, 1.16], ["F", -0.97, 1.35, -1.14], ["F", -3.38, 0.37, -0.98], ["F", -2.0, -2.75, 0.99], ["F", 1.38, -3.11, -0.98], ["F", 2.01, 2.75, -0.98], ["F", -1.38, 3.11, 0.99], ["F", 3.39, -0.36, 0.99], ["Al", 0.01, -2.91, -2.14], ["Al", -2.52, 1.45, -2.14], ["Al", 2.52, 1.46, -2.14], ["Al", -2.51, -1.46, 2.15]], "0": [["F", -1.64, -0.19, 1.32], ["F", 0.64, 1.53, 1.32], ["F", 0.99, -1.32, 1.33], ["F", 1.89, 0.14, -1.02], ["F", -1.07, 1.57, -1.02], ["F", -0.84, -1.7, -1.03], ["F", 1.35, -3.09, -0.84], ["F", 2.0, 2.73, -0.84], ["F", -3.37, 0.39, -0.85], ["F", 0.99, 1.74, -2.91], ["F", -2.0, 0.0, -2.91], ["F", 0.99, -1.72, -2.92], ["Al", -0.05, -2.93, -2.0], ["Al", 2.56, 1.44, -2.0], ["Al", -2.53, 1.51, -2.0], ["F", -2.01, -2.78, 1.14]], "-2": [["F", -1.85, -0.57, -0.62], ["F", -0.61, 1.88, -0.97], ["F", 1.47, -0.94, 1.45], ["F", 1.89, 0.98, -0.79], ["F", -1.75, 0.88, 1.68], ["Al", 0.4, -2.0, -1.71], ["F", 1.03, 2.25, 1.45], ["F", -1.69, -2.02, 1.43], ["F", 1.91, -2.48, -0.72], ["F", 1.38, -0.92, -2.8], ["F", -0.65, -3.14, -0.65], ["Al", -2.2, -0.57, 2.46], ["F", -1.7, 0.75, -2.84], ["Al", -2.1, 2.16, -1.79], ["F", -1.04, -1.78, -2.87], ["F", -3.23, 1.29, -0.7]]}}}, "notes": {"on all the methods": ["Charges from +2 to −4 were calculated, in a supercell of 64 atoms whose images lie 9.8 Å apart. There, at one mean-value k-point, away from Γ, VASP relaxed 115 defect structures with PBEsol, and then, with r²SCAN, the best at each charge that the defect held. A relaxation stops, often at its first step in the second functional, once it is predicted to gain under 4 meV more in the first or 8 meV in the second (16 after its first step), and that gain is counted. One that runs out of steps may have up to 50 meV left. The size correction (after Kumagai and Oba) uses a static permittivity of 4.7 to 5.0 by axis. Of the structures in PBEsol, 76 began from random distortions, at charges of +2, +1, 0, −1, −2, −3 and −4, and three of these came to no usable end. Where PBEsol left other forms near the best there, the lowest few were relaxed in r²SCAN too. Last, ten in PBEsol began from the best structure of a nearby charge. That stage found no clearly lower state that is counted. Since the first supercell's size can decide between close structures, one more of them, at a charge of −1, was relaxed in r²SCAN in a larger one too. No clearly lower state came of that.", "Only the nearest neighbours are listed, so longer bonds may be left out.", "Every value leaves out spin–orbit coupling, which in r²SCAN hardly changes the host's gap.", "The host was relaxed with its symmetry kept. On a coarser k-mesh that both codes took, VASP's gap with the supercell's PAW files differs from our DFT code's in HSE06 by −0.041 eV (−0.4%), and in DD-RSH-CAM by −0.172 eV (−1.1%). The conduction-band bottom is set by our DFT code's gap, so depths below it from VASP's cells would change by as much against VASP's own.", "DD-RSH-CAM's share of exact exchange comes from the electronic permittivity in r²SCAN, and wasn't made self-consistent. Fitted to the screening in the random-phase approximation on r²SCAN's bands, its inverse range is 1.55 Å⁻¹.", "The search can still miss a lower structure. In 91 settled defects of a random sample, twelve further random starting structures at each charge that they held lowered the least energy at some Fermi level by over 0.1 eV in 11, in r²SCAN's first supercell. The median of those falls was 0.4 eV (17% of the gap), and the largest 1.9 eV. Counting unstable charges too, 27 of 424 states fell by over 0.1 eV. This record's values include no such further random structures.", "To scale any error here, 0.1 eV is 0.95% of this crystal's gap in HSE06. The tests and other runs of ours that the methods' notes cite mostly used earlier builds of the programs."], "on r²SCAN": ["Aligned by the mean electrostatic potential, HSE06's valence-band top lies 1.18 eV below r²SCAN's, and its conduction-band bottom 0.26 eV above r²SCAN's, whose gap is 9.08 eV with the supercell's settings. Unless it is said below, a deep level stays put while those edges move, so its depth changes by that edge's shift.", "With r²SCAN, VASP also relaxed the states that are stable or nearly so in a larger supercell, of 152 atoms whose images lie 12.5 Å apart, and corrected them likewise. That changed their energies by +0.18 eV at +2, +0.09 eV at +1, −0.03 eV at 0, −0.35 eV at −1, −0.46 eV at −2, −0.55 eV at −3 and −0.28 eV at −4. The results include those changes, while the structures and the relaxation that follows a capture are the first cell's. Any other charge takes the change of the nearest one that was repeated. Counting from the valence-band top, the first cell alone gave (+2/+1) at 3.93 eV; (+1/0) at 4.30 eV; (0/−2) at 9.40 eV. A still larger cell might move (+1/0) and (0/−2) by up to as much again, either way.", "The level (0/−2) takes more than one electron at once, but there the charge −1 lies 0.02 eV higher, so near that a negative U isn't shown.", "At a charge of +2, it has 6 F at 1.89 Å, where Al had 6 F at 1.80 Å. At a charge of +1, with one unpaired electron and 40% of the atoms' spin on one Sb, it has 6 F at 2.01 Å, where Al had 6 F at 1.80 Å. At a charge of 0, it has 6 F at 2.11 to 2.16 Å, where Al had 6 F at 1.80 Å. At a charge of −2, it has 4 F at 2.03 to 2.27 Å, where Al had 6 F at 1.80 Å (of which 2 F are now 2.58 to 2.87 Å away), and lies 0.9 Å off the site, and one F atom has moved 1.8 Å off its site.", "At a charge of −4 it or the atoms near it can rearrange, but the best such structure that was found misses being stable by 0.32 eV where it comes nearest: it has 1 F at 2.06 Å, where Al had 6 F at 1.80 Å (of which 5 F are now 2.55 to 3.09 Å away), and lies 1.2 Å off the site, and one F atom has moved 2.2 Å away from the defect's site.", "At a charge of +1 the defect can capture an electron from the conduction-band bottom, which frees 6.34 eV. The atoms then move, by 2.8 amu^½ Å in mass-weighted distance, and give 1.89 eV to phonons, so the emission peaks at 4.44 eV. Of that relaxation, 0.67 eV is the correction for the cell's size, mostly for the ions' polarisation beyond it. The motion and its forces are only those within the cell. By the forces that set off that motion, the phonons' mean energy is 81 meV, and so the Huang–Rhys factor is 23. That makes the band 0.92 eV wide at half its height in the cold, and 0.96 eV at 300 K. The two states' parabolas cross 2.6 eV up, which is the classical barrier to capture without light. Any error in HSE06's gap passes into these energies. Stiff modes rule the phonons' mean energy, so the Huang–Rhys factor is a lower bound. In our tests of an earlier version of this method in GaN, emission peaks were 0.15 to 0.9 eV too low, or 4 to 26% of its gap.", "F₂ is taken as no richer than at 1000 K and 1 bar, and all else is at 0 K. With the Fermi level less than 2.90 eV above the valence-band top, or less than 0.23 eV below the conduction-band bottom, its energy is below zero, so it would form until it had pushed the Fermi level back.", "The size correction reaches 5.2 eV in the first supercell, so the energy at a charge of +2, −3 and −4 is less sure. HSE06 often makes so wide a gap too narrow, by a few tenths of an eV or, in the widest, by over 2 eV, so levels may lie further from one edge or both than is given, and one just inside the true gap may be missed. The edges' error also passes into the formation energies of charged states, and of those with a shallow or localised carrier.", "The chemical potentials rest on energies at 0 K in r²SCAN, by our DFT code, of the elements, the host and any competing phases, each relaxed within its symmetry and searched for lower magnetic states in small cells. Those phases were picked from lists of known and predicted crystals by earlier calculations and learned potentials' estimates, so one may have been missed. Unmeasured cells that seem to be only the host with a little of the guest weren't counted.", "The formation energy depends only on the difference between the two chemical potentials, and other pairs may give the same.", "The potentials depend on a compound that is made of molecules, and is counted as a solid at 0 K. If it's a gas in a real growth, the defect's cost could differ by an eV or more."], "on HSE06": ["Our DFT code then relaxed the perfect cell and nine of the defect's structures in HSE06, on the same lattice. The perfect cell's atoms moved by up to 0.01 Å, which gained 0.02 eV, and the defect's structures were given the same moves beforehand. The valence-band top and the gap of 10.54 eV are HSE06's by our DFT code for the crystal's own cell, whose atoms were relaxed likewise, but on a k-mesh and with its symmetry kept. That widened the gap by 0.03 eV.", "At each structure's end our DFT code searched for a lower electronic state, with the net spin free. The atoms were held in that search, so it can miss a state that is lower only once they have moved. For the states that count it found none more than 0.03 eV lower.", "At a charge of −3 the defect was also relaxed from the structure and spin that it has in DD-RSH-CAM, which gave no clearly lower state that it holds tightly. At a charge of −2 the defect was also relaxed from the structure and spin that it has in DD-RSH-CAM, which gave no clearly lower state that it holds tightly.", "With r²SCAN, VASP also relaxed the states that are stable or nearly so in a larger supercell, of 152 atoms whose images lie 12.5 Å apart, and corrected them likewise. That changed their energies by +0.18 eV at +2, +0.09 eV at +1, −0.03 eV at 0, −0.35 eV at −1, −0.46 eV at −2, −0.55 eV at −3 and −0.28 eV at −4. HSE06 wasn't run in that cell, and its energies at those charges are given the same changes. A still larger cell might move a level by up to as much again, either way. Any other charge takes the change of the nearest one that was repeated.", "As the Fermi level rises through the gap, the defect's charge goes from +2 to +1, then 0, then −2, then −3. (+2/+1) lies 3.97 eV above the valence-band top and 6.57 eV below the conduction-band bottom. (+1/0) lies 4.07 eV above the valence-band top and 6.48 eV below the conduction-band bottom. (0/−2) lies 9.08 eV above the valence-band top and 1.47 eV below the conduction-band bottom. It takes more than one electron at once, but there the charge −1 lies 0.04 eV higher, so near that a negative U isn't shown. (−2/−3) lies 10.46 eV above the valence-band top and 0.09 eV below the conduction-band bottom.", "Counting from the valence-band top, the study from r²SCAN's energies, in HSE06's gap of 10.52 eV on r²SCAN's structure, has (+2/+1) at 3.83 eV; (+1/0) at 4.18 eV; (0/−2) at 9.18 eV.", "At a charge of +2, it has 6 F at 1.88 Å, where Al had 6 F at 1.80 Å. At a charge of +1, with one unpaired electron and 39% of the atoms' spin on one Sb, it has 6 F at 2.00 Å, where Al had 6 F at 1.80 Å. At a charge of 0, it has 6 F at 2.11 to 2.15 Å, where Al had 6 F at 1.80 Å. At a charge of −2, it has 4 F at 2.02 to 2.31 Å, where Al had 6 F at 1.80 Å (of which 2 F are now 2.60 to 2.89 Å away), and lies 0.9 Å off the site, and one F atom has moved 1.8 Å off its site. At a charge of −3, with one unpaired electron and 64% of the atoms' spin on one Sb, it has 2 F at 2.04 to 2.38 Å, where Al had 6 F at 1.80 Å (of which 4 F are now 2.49 to 3.06 Å away), and lies 1.2 Å off the site, and one F atom has moved 2.0 Å off its site.", "At a charge of −4 it can rearrange, but the best such structure that was found misses being stable by 0.12 eV where it comes nearest: it has 1 F at 2.04 Å, where Al had 6 F at 1.80 Å (of which 5 F are now 2.59 to 3.11 Å away), and lies 1.3 Å off the site, and one F atom has moved 2.2 Å away from the defect's site.", "The defect's own relaxation in HSE06 gained 0.01 eV at +2, 0.01 eV at +1, 0.01 eV at 0, 0.02 eV at −1, 0.02 eV at −2, 0.02 eV at −3 and 0.03 eV at −4.", "At a charge of +1 the defect can capture an electron from the conduction-band bottom, which frees 6.48 eV. The atoms then move, by 2.9 amu^½ Å in mass-weighted distance, and give 2.17 eV to phonons, so the emission peaks at 4.30 eV. Of that relaxation, 0.67 eV is the correction for the cell's size, mostly for the ions' polarisation beyond it. The motion and its forces are only those within the cell. By the forces that set off that motion, the phonons' mean energy is 83 meV, and so the Huang–Rhys factor is 26. That makes the band 1.00 eV wide at half its height in the cold, and 1.04 eV at 300 K. The two states' parabolas cross 2.1 eV up, which is the classical barrier to capture without light. Any error in HSE06's gap passes into these energies. Stiff modes rule the phonons' mean energy, so the Huang–Rhys factor is a lower bound. This hybrid's light, as it's calculated here, wasn't checked against measurement.", "That near the conduction-band bottom, and at so high a charge, (−2/−3) may not lie in the gap at all, given the error of the correction for the cell's size.", "The charge +1 is stable by only 0.05 eV, which is within this method's error, so it may not be stable at all. HSE06 often makes so wide a gap too narrow, by a few tenths of an eV or, in the widest, by over 2 eV, so levels may lie further from one edge or both than is given, and one just inside the true gap may be missed."], "on DD-RSH-CAM": ["Our DFT code then relaxed the perfect cell and nine of the defect's structures in DD-RSH-CAM, on the same lattice. The perfect cell's atoms moved by up to 0.14 Å, which gained 0.98 eV, and the defect's structures were given the same moves beforehand. The valence-band top and the gap of 15.53 eV are DD-RSH-CAM's by our DFT code for the crystal's own cell, whose atoms were relaxed likewise, but on a k-mesh and with its symmetry kept. That widened the gap by 0.12 eV. DD-RSH-CAM's share of exact exchange falls from 100% at short range to 51% at long range, which is the inverse of the crystal's electronic permittivity, and is half way between at 0.3 Å.", "At each structure's end our DFT code searched for a lower electronic state, with the net spin free. The atoms were held in that search, so it can miss a state that is lower only once they have moved. For the states that count it found none more than 0.03 eV lower.", "At a charge of −3 the defect was also relaxed from the structure and spin that it has in HSE06, which gave no clearly lower state that it holds tightly. At a charge of −2 the defect was also relaxed from the structure and spin that it has in HSE06, which gave no clearly lower state that it holds tightly.", "With r²SCAN, VASP also relaxed the states that are stable or nearly so in a larger supercell, of 152 atoms whose images lie 12.5 Å apart, and corrected them likewise. That changed their energies by +0.18 eV at +2, +0.09 eV at +1, −0.03 eV at 0, −0.35 eV at −1, −0.46 eV at −2, −0.55 eV at −3 and −0.28 eV at −4. DD-RSH-CAM wasn't run in that cell, and its energies at those charges are given the same changes. A still larger cell might move a level by up to as much again, either way. Any other charge takes the change of the nearest one that was repeated.", "As the Fermi level rises through the gap, the defect's charge goes from +2 to 0, then −2, then −3, then −4. (+2/0) lies 7.62 eV above the valence-band top and 7.90 eV below the conduction-band bottom. It takes more than one electron at once, but there the charge +1 lies 0.08 eV higher, so near that a negative U isn't shown. (0/−2) lies 12.35 eV above the valence-band top and 3.18 eV below the conduction-band bottom. It takes more than one electron at once (negative U), and there the charge −1 lies 0.16 eV higher. (−2/−3) lies 13.80 eV above the valence-band top and 1.73 eV below the conduction-band bottom. (−3/−4) lies 14.35 eV above the valence-band top and 1.18 eV below the conduction-band bottom.", "Counting from the valence-band top, the study from r²SCAN's energies, in HSE06's gap of 10.5 eV, has (+2/+1) at 3.83 eV; (+1/0) at 4.18 eV; (0/−2) at 9.18 eV. That puts (+2/+1) 6.68 eV, (+1/0) 6.34 eV and (0/−2) 1.34 eV below HSE06's conduction-band bottom.", "At a charge of +2, it has 6 F at 1.84 Å, where Al had 6 F at 1.77 Å. At a charge of 0, it has 6 F at 2.06 to 2.15 Å, where Al had 6 F at 1.77 Å. At a charge of −2, it has 4 F at 1.99 to 2.35 Å, where Al had 6 F at 1.77 Å (of which 2 F are now 2.63 to 2.92 Å away), and lies 1.0 Å off the site, and one F atom has moved 2.0 Å off its site. At a charge of −3, with one unpaired electron and 68% of the atoms' spin on one Sb, it has 2 F at 2.01 to 2.37 Å, where Al had 6 F at 1.77 Å (of which 4 F are now 2.50 to 3.09 Å away), and lies 1.3 Å off the site, and one F atom has moved 2.1 Å off its site. At a charge of −4, it has 1 F at 2.00 Å, where Al had 6 F at 1.77 Å (of which 5 F are now 2.64 to 3.13 Å away), and lies 1.3 Å off the site, and one F atom has moved 2.3 Å away from the defect's site.", "The defect's own relaxation in DD-RSH-CAM gained 0.06 eV at +2, 0.05 eV at +1, 0.14 eV at 0, 0.26 eV at −1, 0.39 eV at −2, 0.47 eV at −3 and 0.57 eV at −4.", "The following capture's numbers are only for information, and aren't settled, since one of its two states isn't counted as stable. At a charge of +2 the defect can capture an electron from the conduction-band bottom, which frees 7.82 eV. The atoms then move, by 1.8 amu^½ Å in mass-weighted distance, and give 2.69 eV to phonons, so the emission peaks at 5.14 eV. Of that relaxation, 0.67 eV is the correction for the cell's size, mostly for the ions' polarisation beyond it. The motion and its forces are only those within the cell. By the forces that set off that motion, the phonons' mean energy is 92 meV, and so the Huang–Rhys factor is 29. That makes the band 1.17 eV wide at half its height in the cold, and 1.20 eV at 300 K. The two states' parabolas cross 2.5 eV up, which is the classical barrier to capture without light. Any error in DD-RSH-CAM's gap passes into these energies. This capture is at the level (+2/+1), 7.71 eV above the valence-band top and 7.82 eV below the conduction-band bottom. That isn't among the levels above, since the state at a charge of +1 misses being stable by 0.08 eV where it comes nearest. In that state, with one unpaired electron and 41% of the atoms' spin on one Sb, it has 6 F at 1.97 Å, where Al had 6 F at 1.77 Å.", "In our tests on seven alkali halides, DD-RSH-CAM's gap was within 0.45 eV of the measured one in five, and 0.8 and 1.3 eV too wide in the two fluorides. So this gap may be too wide, and levels may lie nearer one edge or both than is given."]}, "run_times": ["HSE06 single point, with a search for lower states, in our DFT code, 2 runs (64 atoms): 76 to 109 s each on 8 vCPUs (AMD EPYC, Intel Xeon).", "HSE06 relaxation, with a search for lower states, in our DFT code, 10 runs (64 atoms): 71 to 574 s each on 8 vCPUs (AMD EPYC, Intel Xeon).", "HSE06 band edges of the host in our DFT code (8 atoms): 6 s on 16 vCPUs (AMD EPYC).", "HSE06 relaxation of the host's own cell in our DFT code (8 atoms): 19 s on 8 vCPUs (AMD EPYC).", "HSE06 band edges of the host in our DFT code (8 atoms): 10 s on 8 vCPUs (AMD EPYC).", "DD-RSH-CAM single point, with a search for lower states, in our DFT code, 2 runs (64 atoms): 190 to 259 s each on 8 vCPUs (AMD EPYC).", "DD-RSH-CAM relaxation, with a search for lower states, in our DFT code, 10 runs (64 atoms): 182 to 1,037 s each on 8 vCPUs (AMD EPYC, Intel Xeon).", "DD-RSH-CAM band edges of the host in our DFT code (8 atoms): 11 s on 16 vCPUs (AMD EPYC).", "DD-RSH-CAM relaxation of the host's own cell in our DFT code (8 atoms): 32 s on 8 vCPUs (AMD EPYC).", "DD-RSH-CAM band edges of the host in our DFT code (8 atoms): 18 s on 8 vCPUs (AMD EPYC).", "HSE06 single point of a reference in our DFT code, 2 runs (1 to 2 atoms): 11 to 36 s each on 8 vCPUs (AMD EPYC).", "r²SCAN single point, with a search for lower states, in our DFT code, 5 runs (64 atoms): 21 to 34 s each on 8 vCPUs (AMD EPYC).", "r²SCAN single point of a reference in our DFT code, 2 runs (1 to 2 atoms): 3 to 7 s each on 8 vCPUs (AMD EPYC).", "G₀W₀ of the host in our DFT code (8 atoms): 5 s on 16 vCPUs (AMD EPYC).", "G₀W₀ of a doped supercell in our DFT code, 3 runs (64 atoms): 26 to 182 s each on 16 vCPUs (AMD EPYC, Intel Xeon)."]}